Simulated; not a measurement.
{"fragment": "NHN", "formula": "HN2", "face": "Mo(321)", "about": "Part of a network of reactions for the thermal atomic layer deposition of Mo on itself. The slab was cut from the crystal at rev-vdW-DF2's lattice (a = 3.149 Å), and is 8.2 Å thick, with its lowest 45% of atoms held. It has narrow (110) terraces, between close-packed steps. In rev-vdW-DF2's tests of this slab with Cl, CO and an adatom, a finer k-mesh than the energies' moved an energy of adsorption by up to 0.02 eV (0.9%), a wider cell (where the site was the same) by 0.010 eV (0.5%), and more held layers by 0.007 eV (0.4%), where the percentages are of those energies' mean size.", "method": "Plane-wave PAW DFT. rev-vdW-DF2 made the structures and vibrations, from starts that learned potentials proposed, and r²SCAN+rVV10, optB88-vdW and RPBE are single points on those structures. optB88-vdW is close kin to rev-vdW-DF2, so their agreement shows little, and RPBE has no dispersion, so it binds large fragments too weakly. A star marks what is adsorbed. Each fragment is alone in its cell on a clean face, where a film that grows is crowded and rough. Energies are electronic, with no zero-point energy unless they say so. The slab is Mo66, with its lowest 30 atoms held, in a cell of 1.11 nm² by 25 Å, with a dipole correction. Its k-mesh is 2×2 shifted for structures and 3×3 for energies, which are extrapolated from a Gaussian smearing of 0.2 eV. Each energy had a search for lower electronic states. rev-vdW-DF2's also tested for a magnet, and the other methods have spin only where it found one. Free molecules and solids were relaxed in rev-vdW-DF2 too, in cells and meshes of their own, and each method has one cutoff for them and the slab. Atoms count as bonded within 1.22 times the sum of their covalent radii plus 0.1 Å, and hollows of different stacking aren't told apart. Wavenumbers are with the slab held still, so by the reduced mass the stretch of a bond to one of its atoms is too low, by up to about half where that atom is much the lighter.", "search": "The learned potential PET-MAD relaxed 40 starts, which were made by docking it at random sites. It then tried 16 changes to the lowest. Another learned potential relaxed 96 more starts. DFT relaxed 5 of the proposed structures.", "known_errors": ["Against 9 binding energies of H, O and small molecules on Ru, Rh and Ir, derived from measurements, the mean absolute error was 0.33 eV (29% of the mean size) in rev-vdW-DF2, 0.49 (43%) in r²SCAN+rVV10, 0.33 (29%) in optB88-vdW and 0.29 (25%) in RPBE. In rev-vdW-DF2, all of them were too strong. RPBE's error is mostly that of NH₃ and two alkanes, which it binds too weakly or not at all. In rev-vdW-DF2, 7 differences between them of over 0.2 eV (0.61 on average) were 25% off, and 100% had the right sign. So rev-vdW-DF2 missed our pass mark (0.2 eV and 25%, with differences under 50% off and 85% right in sign). Trends between faces are barely tested. No measured case had a halogen, a precursor or a large ligand, or was on Mo or a compound.", "A random 75 early fragments were searched again, about three times as hard and from another seed. In rev-vdW-DF2 that found a state over 0.1 eV lower (3% of a mean formation energy) in 6 of them, by at most 0.8 eV. The larger ones among them had had about 50 to 65 starts on PET-MAD, where later ones have 112."], "formation_energy_eV": {"reaction": "2 NH3(g) → NHN* + 2.5 H2(g)", "rev-vdW-DF2": -0.04, "r²SCAN+rVV10": 0.12, "optB88-vdW": -0.07, "RPBE": 0.89, "range": "0.96 eV, 343% of their mean size (0.19 eV without RPBE)", "signs": "differ"}, "in_rev-vdW-DF2": {"bonded": "N to 3 Mo (×2)", "bonds_to_the_slab_Å": {"N1–Mo(s)": [2.09, 2.09, 2.16], "N2–Mo(s)": [2.24, 2.24, 2.59]}, "own_bonds_Å": {"N1–N2": 1.47, "N2–H3": 1.03}, "bader_charge_e": -1.37, "bader_charges_e": {"N1": -0.89, "N2": -0.84, "H3": 0.36}, "work_function_eV": {"clean": 4.45, "with_it": 4.25}, "d_band_centre_of_the_bonded_atoms_when_clean_eV": -0.19, "largest_move_of_a_slab_atom_Å": 0.18, "wavenumbers_cm-1": "260 311 380 434 440 522 707 1208 3256", "poses_and_their_eV_above_it_on_the_structures_mesh": [["N to 3 Mo (×2)", 0.0], ["N to 3 Mo (×2)", 0.04], ["N to 3 Mo; N to 2 Mo", 0.04], ["N to 4 Mo; N to 2 Mo", 0.14], ["N to 3 Mo; N to 2 Mo", 0.18]], "structure_Å": "N1 0.00 0.00 0.23; N2 -0.87 -0.95 0.95; H3 -0.76 -0.79 1.96; Mo(s) -0.95 -0.43 -1.59; Mo(s) 1.91 0.02 -0.63; Mo(s) -0.04 1.98 -0.64; Mo(s) -2.91 -1.18 0.05; Mo(s) -0.86 -2.98 0.01"}, "run_times": ["a search for a fragment's poses with the learned potential PET-MAD (69 atoms): 148 s on 16 vCPUs (AMD EPYC).", "relaxations with a learned potential, and not DFT (69 atoms): 13 s on one shared H100.", "rev-vdW-DF2 relaxation of a slab, 6 runs (66 to 69 atoms): 29 to 202 s each on 16 vCPUs (AMD EPYC).", "rev-vdW-DF2 single point on a slab, with a search for lower electronic states, 3 runs (66 to 69 atoms): 16 to 477 s each on 16 vCPUs (AMD EPYC).", "r²SCAN+rVV10 single point on a slab, with a search for lower electronic states, 2 runs (66 to 69 atoms): 117 to 258 s each on 16 vCPUs (AMD EPYC).", "optB88-vdW single point on a slab, with a search for lower electronic states, 2 runs (66 to 69 atoms): 36 to 85 s each on 16 vCPUs (AMD EPYC).", "RPBE single point on a slab, with a search for lower electronic states, 2 runs (66 to 69 atoms): 34 to 73 s each on 16 vCPUs (AMD EPYC, Intel Xeon).", "rev-vdW-DF2 force constants of an adsorbate by finite differences in the DFT code (69 atoms): 323 s on 16 vCPUs (AMD EPYC)."]}